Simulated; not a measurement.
{"formula": "LaAg3Se3", "space_group": "R-3", "property": "Bader charges", "method": {"name": "r²SCAN+rVV10, with Bader's analysis of the density", "program": "our DFT code", "known_error": "In our tests on over 100 crystals, our DFT code's and VASP's mean charges of an element differed by 0.01 e in the median, and by about 0.3 e at most, in perchlorates, where our DFT code's match a calculation with all the electrons."}, "notes": ["A Bader charge is not an oxidation state: in a salt it's usually smaller, and in an alloy it also counts how the atoms share the space.", "Our own script averages the atoms' charges, and gives any maximum of the density on a bond between two like atoms of a non-metal or metalloid to those atoms.", "The remaining notes are on the crystal's structure and ground state.", "r²SCAN+rVV10 puts Cu's and Ag's filled d levels too high, so such a compound's gap is typically 0.6 to 1.1 eV too narrow, and can close."], "structure": {"cell": {"a": 7.509, "c": 21.143}, "sites": [["Ag", "18f", 0.0031, 0.3497, 0.3731], ["La", "6c", 0, 0, 0.1664], ["Se", "18f", -0.0064, 0.3338, 0.9101]], "relaxed_in": "r²SCAN+rVV10", "starting_structure": "a calculated one, made by putting other elements into a structure from the Materials Project or the Crystallography Open Database and relaxing it with the learned potential PET-OMat"}, "values": {"mean_charges_e": {"Ag": 0.27, "La": 1.79, "Se": -0.87}, "mean_basin_volumes_Å3": {"Ag": 20.8, "La": 21.4, "Se": 29.3}}, "ground_state": {"method": "r²SCAN+rVV10", "program": "our DFT code", "energy_above_hull_meV_per_atom": 34, "magnetic_order": "none"}, "run_times": {"this_property": ["Our DFT code, r²SCAN+rVV10 single point with Bader charges (14 atoms, 5×5×5 k-mesh): 15 s on 16 vCPUs (AMD EPYC)."]}}